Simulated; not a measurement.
{"formula": "RbAgPu2Br8", "space_group": "P2/m", "property": "magnetic ground state among collinear orders", "method": {"name": "r²SCAN+rVV10", "program": "dft", "known_error": "On compounds of Ce, Yb and the actinides in our tests, it told rightly whether a magnet has a net moment or is an antiferromagnet in 29 of 41, and gave moments to 30 of 43 that have no magnetic order."}, "notes": ["The moments are spins alone, and a site's is that within a sphere whose radius is about 0.4 of its atom's shortest bond.", "The values with spin–orbit coupling rest on a further run, with no atom moved and the spins started along c. All the others leave it out. A small change in an actinide's spin doesn't show that the coupling matters little.", "A partly filled 5f shell has several states in r²SCAN, and a calculation can end in one that is up to 0.1 eV per atom above the lowest, with another gap and another ranking of the magnetic orders.", "The moments on plutonium are the spins alone, without the orbital moment, which opposes the spin and is usually as large or larger. The real moments on plutonium, and their order, may be quite different, or they may vanish. With five 5f electrons plutonium's real moment is about 1 μB at most, and with six it is zero, so a larger spin here doesn't mean a larger real moment.", "r²SCAN puts the filled 5f levels of plutonium too high and the empty ones too low, so the real gap may be much wider than r²SCAN's, as it was by 1.5 to 2 eV in our tests of three dioxides.", "With spin–orbit coupling a gap in r²SCAN+rVV10 is usually too narrow, so it needn't be nearer the real one than the gap without."], "caution": "Some of these results are doubtful; see the notes after them.", "values": {"magnetic_order": "antiferromagnetic", "kind_of_order_is_decided_in_this_method": false, "net_moment_μB_per_formula_unit": 0.0, "site_moments_μB": {"Pu": [4.79, -4.79]}, "with_spin_orbit": {"sizes_of_spin_moments_μB": {"Pu": 4.62}}, "without_it_on_the_same_k_points": {"sizes_of_spin_moments_μB": {"Pu": 4.79}}, "list_of_orders": [{"order": "spins opposed in all of the Pu–Pu pairs at 4.30 Å, all at 4.65 Å, all at 6.82 Å and none at 6.90 Å", "energy_meV_per_magnetic_atom": -0.3}, {"order": "spins opposed in all of the Pu–Pu pairs at 4.30 Å, none at 4.65 Å, all at 6.82 Å and none at 6.90 Å", "energy_meV_per_magnetic_atom": -0.2}, {"order": "spins opposed in none of the Pu–Pu pairs at 4.30 Å, all at 4.65 Å, all at 6.82 Å and none at 6.90 Å", "energy_meV_per_magnetic_atom": -0.2}, {"order": "the ground state's order (spins opposed in all of the Pu–Pu pairs at 4.30 Å, all at 4.65 Å, none at 6.82 Å and none at 6.90 Å)", "energy_meV_per_magnetic_atom": -0.2}, {"order": "parallel spins", "energy_meV_per_magnetic_atom": 0}]}, "structure": {"cell": {"a": 6.823, "b": 8.953, "c": 6.902, "beta": 94.16}, "sites": [["Rb", "1a", 0, 0, 0], ["Ag", "1b", 0, 0.5, 0], ["Pu", "2l", 0.5, 0.2597, 0.5], ["Br", "2m", 0.2703, 0, 0.6144], ["Br", "2n", 0.2602, 0.5, 0.6415], ["Br", "4o", 0.265, 0.2838, 0.149]], "relaxed_in": "r²SCAN+rVV10", "starting_structure": "a calculated one from the Alexandria database"}, "ground_state": {"method": "r²SCAN+rVV10", "program": "dft", "energy_above_hull_meV_per_atom": 85}, "notes_on_the_results": {"notes": ["By their coarse meshes of k-points, the list's energies can be several meV off.", "The lowest orders that were compared lie within 1 meV per magnetic atom of each other, so in this method the crystal would order only below about 10 K, if at all, unless other pairs of spins couple more strongly.", "The magnetic order is undecided, since the lowest states are too close to rank with confidence. One of them has a net moment of 10.0 μB per formula unit, and the values are for another. Spins are opposed in all of the Pu–Pu pairs at 4.30 Å and in all at 4.65 Å. The spins form alternating (010) layers, 4.3 to 4.6 Å apart.", "This is the lowest state found from 16 collinear starts. The list's distances and energies, per Pu, are from rougher runs with fewer k-points, on the structure relaxed from parallel spins. With the full k-points, and relaxed only where that promised a gain, this state lies 0.2 meV per Pu below parallel spins. Relaxing this order promised next to no gain, so its structure is the one to which the parallel start relaxed. The order that is lowest in the list has no final run to set against this one, so the pattern of the opposed spins is in doubt. The gap depends on the order: in r²SCAN+rVV10 and on the same k-points, another state, with a net moment of 10.0 μB per formula unit, has a gap that is 0.17 eV narrower. The list leaves out further states, from −0.1 up."]}}